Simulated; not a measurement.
{"formula": "Ag4CdGe2S7", "space_group": "Cc", "property": "elastic stiffness", "method": {"name": "r²SCAN, from the stresses under strains of about 1% with the atoms relaxed, at 0 K", "program": "dft", "known_error": "In our tests of r²SCAN on semiconductors and insulators without moments, the bulk modulus was typically 6% from the measured one (167 crystals), and the shear modulus 4%, mostly too high (57)."}, "notes": ["The constants are the independent ones, in Voigt's notation, with x along a and y in the plane of a and b.", "The first three moduli are a polycrystal's, as Hill's means of Reuss's and Voigt's bounds, and they give the sound speeds and the Debye temperature. The hydrostatic bulk modulus is a single crystal's, in the limit of zero pressure. The minimum conductivity is Cahill's estimate of what vibrations alone would carry in the same solid fully disordered, at high temperature, and isn't the crystal's.", "An elastically stable crystal can still have unstable vibrations.", "The remaining notes are on the crystal's structure and ground state.", "r²SCAN puts Cu's and Ag's filled d levels too high, so such a compound's gap is typically 0.6 to 1.1 eV too narrow, and can close."], "values": {"bulk_modulus_GPa": 53.0, "shear_modulus_GPa": 14.8, "young_modulus_GPa": 40.6, "poisson_ratio": 0.37, "elastically_stable": true, "elastic_constants_GPa": {"C11": 76.1, "C12": 39.6, "C13": 48.5, "C22": 64.9, "C23": 43.1, "C33": 79.2, "C44": 13.4, "C55": 19.8, "C66": 13.0, "C15": 4.7, "C25": -2.5, "C35": 5.2, "C46": 0.5}, "density_g_per_cm3": 4.78, "hydrostatic_bulk_modulus_GPa": 52.5, "bulk_modulus_bounds_GPa": [52.5, 53.6], "shear_modulus_bounds_GPa": [14.4, 15.2], "universal_anisotropy_index": 0.29, "bulk_over_shear_modulus": 3.59, "young_moduli_along_x_y_z_GPa": [41.6, 36.0, 40.2], "linear_compressibilities_along_x_y_z_per_TPa": [5.85, 8.96, 4.26], "longitudinal_sound_speed_km_per_s": 3.9, "transverse_sound_speed_km_per_s": 1.76, "mean_sound_speed_km_per_s": 1.98, "debye_temperature_K": 209, "minimum_lattice_thermal_conductivity_W_per_m_K": 0.52}, "structure": {"cell": {"a": 17.572, "b": 6.835, "c": 10.584, "beta": 93.32}, "sites": [["Ag", "4a", 0, 0.118, 0], ["Ag", "4a", 0.0673, 0.2994, 0.3559], ["Ag", "4a", 0.2172, 0.3154, 0.075], ["Ag", "4a", 0.2752, 0.1696, 0.4548], ["Cd", "4a", 0.4269, 0.1694, 0.1663], ["Ge", "4a", 0.1375, 0.1798, 0.7113], ["Ge", "4a", 0.3484, 0.3284, 0.7854], ["S", "4a", 0.0455, 0.3249, 0.8144], ["S", "4a", 0.1092, 0.1254, 0.1665], ["S", "4a", 0.1634, 0.3412, 0.5412], ["S", "4a", 0.2438, 0.1728, 0.8575], ["S", "4a", 0.3178, 0.3588, 0.2559], ["S", "4a", 0.3892, 0.1855, 0.6134], ["S", "4a", 0.4391, 0.2927, 0.9386]], "relaxed_in": "r²SCAN", "starting_structure": "a calculated one from the Materials Project"}, "ground_state": {"method": "r²SCAN", "program": "dft", "energy_above_hull_meV_per_atom": 2, "magnetic_order": "none"}, "run_times": {"this_property": ["r²SCAN relaxation in a fixed cell for the elastic constants, 9 runs (28 atoms, 30 k-points): from 84 s (4 steps) to 7.3 min (10 steps) on 16 vCPUs (AMD EPYC), summing to 39 min."]}}